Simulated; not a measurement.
{"formula": "TlGaSe2", "space_group": "C2/c", "property": "a calculation that gave no result", "of": "a U for most anions' p and metals' d shells, and the gap", "method": {"name": "ACBN0, starting from the crystal as relaxed in r²SCAN+rVV10", "program": "Octopus 16.4", "in_general": "ACBN0 gives most anions' p shells and most metals' filled or filling d shells a U, from their Hartree–Fock energy, self-consistently in PBEsol without spin–orbit coupling. Its orbitals aren't orthogonalised, which can change gaps by 1 eV. A magnet starts from its ground state's order, and its orbitals' states aren't searched. On 67 crystals, four magnetic, our tests missed measured gaps by 0.5 eV on average, and by up to 2.4. Our own scripts read the gaps from them."}, "notes": ["Its times may leave out other runs that it had begun."], "structure": {"cell": {"a": 10.753, "b": 10.746, "c": 15.628, "beta": 100.84}, "sites": [["Tl", "8f", 0.0471, 0.2002, 0.391], ["Tl", "8f", 0.2165, 0.4426, 0.119], ["Ga", "8f", 0.0999, 0.1839, 0.6622], ["Ga", "8f", 0.1475, 0.4311, 0.8405], ["Se", "4e", 0, 0.4337, 0.25], ["Se", "4e", 0, 0.9546, 0.25], ["Se", "8f", 0.0499, 0.306, 0.9361], ["Se", "8f", 0.2045, 0.0632, 0.5667], ["Se", "8f", 0.2391, 0.1936, 0.2469]], "relaxed_in": "r²SCAN+rVV10", "starting_structure": "a measured one from the Crystallography Open Database"}, "notes_on_the_results": {"notes": ["The calculation was stopped at our limit on time or memory, which doesn't show that ACBN0 fails here."]}, "run_times": {"this_calculation": ["Octopus, PBEsol ACBN0 self-consistent DFT+U ground state, unfinished (32 atoms, 2×2×2 k-mesh, 46×64×92 real-space grid): 36 min on 60 vCPUs (Intel Xeon)."]}}